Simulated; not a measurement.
{"formula": "Ba(NH3)2Br2", "space_group": "R-3m", "property": "effective masses", "method": {"name": "r²SCAN+rVV10 without spin–orbit coupling or phonons, as the bare bands' conductivity masses, averaged over each edge's carriers at 300 K", "program": "The DFT code and BoltzTraP2 26.3.1", "known_error": "In our tests against HSE06 with spin–orbit coupling, r²SCAN's mean masses were 8% off for the electrons of 12 semiconductors and 13% off for the holes of nine, which were mostly too light."}, "notes": ["A carrier's mass is the harmonic mean over directions.", "The distance to the next band is the least at one k-point, among the states within 0.1 eV of the edge.", "The remaining notes are on the crystal's structure and ground state.", "The gap in r²SCAN+rVV10 is typically 20 to 30% too narrow, by our tests."], "structure": {"cell": {"a": 5.489, "c": 17.933}, "sites": [["Ba", "3a", 0, 0, 0], ["N", "6c", 0, 0, 0.1641], ["H", "18h", 0.0985, 0.9015, 0.1866], ["Br", "6c", 0, 0, 0.3928]], "relaxed_in": "r²SCAN+rVV10", "starting_structure": "a calculated one from the Alexandria database"}, "values": {"electron_mass_mₑ": 0.36, "electron_masses_by_direction_mₑ": {"in the ab plane": 0.36, "along c": 0.35}, "electron_density_of_states_mass_mₑ": 0.35, "effective_density_of_conduction_states_at_300_K_per_cm3": 5.2e+18, "conduction_bottom_at": "Γ", "distance_to_the_next_conduction_band_eV": 0.78, "hole_mass_mₑ": 1.6, "hole_masses_by_direction_mₑ": {"in the ab plane": 3.2, "along c": 0.83}, "hole_density_of_states_mass_mₑ": 1.8, "effective_density_of_valence_states_at_300_K_per_cm3": 6e+19, "valence_top_at": "Γ", "distance_to_the_next_valence_band_eV": 0.51}, "ground_state": {"method": "r²SCAN+rVV10", "program": "dft", "energy_above_hull_meV_per_atom": 0, "magnetic_order": "none"}, "run_times": {"this_property": ["r²SCAN+rVV10 single point with band energies, 3 runs (11 atoms, 108 k-points): from 5 s (bands at 12 k-points) to 11 s (bands at 62 k-points) on 4 vCPUs (Intel Xeon), summing to 24 s.", "r²SCAN+rVV10 single point with band energies, 3 runs (11 atoms, 108 k-points): from 5 s (bands at 320 k-points) to 7 s (bands at 130 k-points) on 16 vCPUs (AMD EPYC), summing to 18 s.", "BoltzTraP2, band interpolation and Boltzmann transport (11 atoms, 3 bands, 225 irreducible k-points): 19 s on 4 vCPUs (AMD EPYC).", "Together these used 7.7 vCPU-minutes."]}}